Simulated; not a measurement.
{"formula": "NaInW2O8", "space_group": "P2/c", "property": "band gap under pressure", "method": {"name": "r²SCAN, from cells of slightly less and more volume with the shape and atoms relaxed, at 0 K", "program": "dft", "known_error": "In our tests of r²SCAN on nine mostly stiff crystals without moments, the gap's dE/d ln V was on average 1.0 eV from the measured one and its dE/dP 7 meV per GPa, though a soft crystal's error per GPa can be many times that."}, "notes": ["The slopes leave out spin–orbit coupling, which can change them.", "The remaining notes are on the crystal's structure and ground state.", "In a wide-gap oxide of Ti, V, Nb, Ta, Mo or W, the gap in r²SCAN is typically 0 to 15% below the measured edge of absorption, by our tests."], "values": {"gap_slope_with_pressure_meV_per_GPa": 17.4, "gap_slope_with_log_volume_eV": -1.6, "least_direct_gap_slope_with_log_volume_eV": -1.64, "hydrostatic_bulk_modulus_GPa": 92.1}, "structure": {"cell": {"a": 10.077, "b": 5.835, "c": 5.037, "beta": 90.96}, "sites": [["Na", "2e", 0, 0.1829, 0.25], ["In", "2f", 0.5, 0.1859, 0.25], ["W", "4g", 0.2545, 0.3213, 0.7529], ["O", "4g", 0.1405, 0.1298, 0.621], ["O", "4g", 0.1652, 0.4063, 0.059], ["O", "4g", 0.3663, 0.3949, 0.4506], ["O", "4g", 0.3823, 0.1237, 0.8959]], "relaxed_in": "r²SCAN", "starting_structure": "a measured one from the Crystallography Open Database"}, "ground_state": {"method": "r²SCAN", "program": "dft", "energy_above_hull_meV_per_atom": 0, "band_gap_eV": 3.71, "band_gap_with_spin_orbit_eV": 3.69, "magnetic_order": "none"}, "notes_on_the_results": {"notes": ["With 2% less and more volume (steps of 0.02 in ln V), and the shape and atoms relaxed, the pressure changes by +1.96 and −1.73 GPa, which is a bulk modulus of 92.1 GPa. Each 1% of volume changes a by 0.44%, b by 0.38% and c by 0.18%, and the angles too.", "The r²SCAN gap changes by +32 meV when squeezed and by −32 meV when stretched, so dE/d ln V is −1.60 eV and dE/dP is 17.4 meV per GPa.", "The least direct gap changes by +33 meV when squeezed and by −32 meV when stretched, so its dE/d ln V is −1.64 eV and its dE/dP is 17.7 meV per GPa."]}, "run_times": {"this_property": ["r²SCAN relaxation in a fixed cell, 7 runs (24 atoms, 140 k-points): from 22 s (4 steps) to 35 s (6 steps) on 16 vCPUs (AMD EPYC), summing to 3.4 min.", "r²SCAN single point with band energies, 3 runs (24 atoms, 36 k-points, bands at 30 k-points): 7 to 8 s each on 16 vCPUs (AMD EPYC), summing to 23 s.", "Together these used 60 vCPU-minutes."]}}